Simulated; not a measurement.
{"series": "A free film of polar orthorhombic (Pca2₁) HfO2 with (101) faces, 8 layers of cations thick, at its crystal's own lattice, with both faces ended alike", "what_changes": "the ending", "about": "These values are gathered from the members' own records, and the series may have further members that aren't given here. A pair of members is compared in the methods that have both. The methods disagree on it if two put it in opposite orders, each by more than any stated margin, and it's otherwise too close to tell if one is within that margin. Signs are counted likewise. A percentage is null where the mean size is within the margin. Agreement between methods doesn't show that they're right.", "quantities": [{"quantity": "the film's gap, in eV", "methods_and_checks": [{"for": ["bare"], "about": "Single points, in VASP unless another code is named, on r²SCAN+rVV10 structures that the learned potential PET-MAD searched, at 0 K with static nuclei. One-shot HSE06 is HSE06's energy and levels on r²SCAN+rVV10's orbitals, without self-consistency. The crystals' ionisation energies in HSE06, one-shot or self-consistent, against 9 from photoemission on oxides and GaN: 7% off on average (our mark is 10%), and 3 are too large in size; the changes between them are 71% off (mark 50%), and 24 of 27 go the right way. This missed our marks. A search with twice the effort, from another seed, found a lower form, by over 0.02 J/m², in 0 of 40 bare films that keep their phase. The largest gain was 0.00 J/m², or 0% of their mean surface energy. The records give the forms so found, but a film with no such start may have missed as much. One-shot gaps are wider than self-consistent ones by 10% in TiO2, 32% in CeO2, and within 5% of them in our other compounds that had both."}, {"for": ["1 × (H2O taken up) on each face", "2 × (H2O taken up) on each face", "3 × (H2O taken up) on each face", "4 × (H2O taken up) on each face", "5 × (H2O taken up) on each face", "1 × (HF taken up) on each face", "3 × (HF taken up) on each face", "1 × (HCl taken up) on each face", "3 × (HCl taken up) on each face", "1 × (NH3 taken up) on each face", "3 × (NH3 taken up) on each face", "1 × (O replaced by NH) on each face", "3 × (O replaced by NH) on each face"], "about": "Single points, in VASP unless another code is named, on r²SCAN+rVV10 structures that the learned potential PET-MAD searched, at 0 K with static nuclei. One-shot HSE06 is HSE06's energy and levels on r²SCAN+rVV10's orbitals, without self-consistency. The crystals' ionisation energies in HSE06, one-shot or self-consistent, against 9 from photoemission on oxides and GaN: 7% off on average (our mark is 10%), and 3 are too large in size; the changes between them are 71% off (mark 50%), and 24 of 27 go the right way. This missed our marks. A search with twice the effort, from another seed, found a lower form, by over 0.02 J/m², in 3 of 34 films with an ending or moved ions that keep their phase. The largest gain was 0.09 J/m², or 8% of their mean surface energy. The records give the forms so found, but a film with no such start may have missed as much. With hydrogen on the faces, the levels depend on which of several nearly tied arrangements is lowest. In 33 of our first 94 watered films with several forms, those within 0.1 eV of each other differed by over 0.5 eV in the vacuum's step, and by up to 1.9 eV, or 30% of an ionisation energy. One-shot gaps are wider than self-consistent ones by 10% in TiO2, 32% in CeO2, and within 5% of them in our other compounds that had both."}, {"for": ["1 × (O replaced by 2 F) on each face", "2 × (O replaced by 2 F) on each face", "3 × (O replaced by 2 F) on each face", "1 × (O replaced by 2 Cl) on each face", "1 × (3 O replaced by 2 N) on each face", "1 × (O added as a peroxide) on each face", "3 × (O added as a peroxide) on each face"], "about": "Single points, in VASP unless another code is named, on r²SCAN+rVV10 structures that the learned potential PET-MAD searched, at 0 K with static nuclei. One-shot HSE06 is HSE06's energy and levels on r²SCAN+rVV10's orbitals, without self-consistency. The crystals' ionisation energies in HSE06, one-shot or self-consistent, against 9 from photoemission on oxides and GaN: 7% off on average (our mark is 10%), and 3 are too large in size; the changes between them are 71% off (mark 50%), and 24 of 27 go the right way. This missed our marks. A search with twice the effort, from another seed, found a lower form, by over 0.02 J/m², in 3 of 34 films with an ending or moved ions that keep their phase. The largest gain was 0.09 J/m², or 8% of their mean surface energy. The records give the forms so found, but a film with no such start may have missed as much. One-shot gaps are wider than self-consistent ones by 10% in TiO2, 32% in CeO2, and within 5% of them in our other compounds that had both."}], "members": [{"member": "bare", "note": "A film that we count as having left this phase is 0.27 J/m² lower in r²SCAN+rVV10. Its faces have over 11 μC/cm² of uncancelled charge. Any faces with which it leaves its phase are passed over, so its faces needn't be those that it has at other thicknesses.", "r²SCAN+rVV10": 2.23, "one-shot HSE06": 3.29, "HSE06": 3.04}, {"member": "1 × (H2O taken up) on each face", "note": "A film that we count as having left this phase is 0.08 J/m² lower in r²SCAN+rVV10. Its faces have over 11 μC/cm² of uncancelled charge. The bare film that its change counts from is only metastable, 0.27 J/m² over one that has left the phase, in r²SCAN+rVV10.", "r²SCAN+rVV10": 3.3, "one-shot HSE06": 4.37}, {"member": "2 × (H2O taken up) on each face", "note": "A film that we count as having left this phase is 0.40 J/m² lower in r²SCAN+rVV10. Its faces have over 11 μC/cm² of uncancelled charge. Any faces with which it leaves its phase are passed over, so its faces needn't be those that it has at other thicknesses. The bare film that its change counts from is only metastable, 0.27 J/m² over one that has left the phase, in r²SCAN+rVV10.", "r²SCAN+rVV10": 3.03, "one-shot HSE06": 3.89}, {"member": "3 × (H2O taken up) on each face", "note": "A film that we count as having left this phase is 0.35 J/m² lower in r²SCAN+rVV10. Its faces have over 11 μC/cm² of uncancelled charge. Any faces with which it leaves its phase are passed over, so its faces needn't be those that it has at other thicknesses. The bare film that its change counts from is only metastable, 0.27 J/m² over one that has left the phase, in r²SCAN+rVV10.", "r²SCAN+rVV10": 3.2, "one-shot HSE06": 4.15}, {"member": "4 × (H2O taken up) on each face", "note": "A film that we count as having left this phase is 0.34 J/m² lower in r²SCAN+rVV10. Its faces have over 11 μC/cm² of uncancelled charge. Any faces with which it leaves its phase are passed over, so its faces needn't be those that it has at other thicknesses. The bare film that its change counts from is only metastable, 0.27 J/m² over one that has left the phase, in r²SCAN+rVV10. Some of its molecules are on no cation, and its levels depend on how those are turned, so they aren't compared."}, {"member": "5 × (H2O taken up) on each face", "note": "Its faces have over 11 μC/cm² of uncancelled charge. The first empty level of the film lies so near the vacuum's that it may be a state of the vacuum. The bare film that its change counts from is only metastable, 0.27 J/m² over one that has left the phase, in r²SCAN+rVV10. Some of its molecules are on no cation, and its levels depend on how those are turned, so they aren't compared."}, {"member": "1 × (HF taken up) on each face", "note": "A film that we count as having left this phase is 0.18 J/m² lower in r²SCAN+rVV10. Its faces have over 11 μC/cm² of uncancelled charge. Any faces with which it leaves its phase are passed over, so its faces needn't be those that it has at other thicknesses. The bare film that its change counts from is only metastable, 0.27 J/m² over one that has left the phase, in r²SCAN+rVV10.", "r²SCAN+rVV10": 3.35, "one-shot HSE06": 4.55, "HSE06": 4.32}, {"member": "3 × (HF taken up) on each face", "note": "A film that we count as having left this phase is 0.33 J/m² lower in r²SCAN+rVV10. Its faces have over 11 μC/cm² of uncancelled charge. Any faces with which it leaves its phase are passed over, so its faces needn't be those that it has at other thicknesses. The bare film that its change counts from is only metastable, 0.27 J/m² over one that has left the phase, in r²SCAN+rVV10.", "r²SCAN+rVV10": 3.91, "one-shot HSE06": 5.22}, {"member": "1 × (HCl taken up) on each face", "note": "A film that we count as having left this phase is 0.17 J/m² lower in r²SCAN+rVV10. Its faces have over 11 μC/cm² of uncancelled charge. Any faces with which it leaves its phase are passed over, so its faces needn't be those that it has at other thicknesses. The bare film that its change counts from is only metastable, 0.27 J/m² over one that has left the phase, in r²SCAN+rVV10.", "r²SCAN+rVV10": 3.25, "one-shot HSE06": 4.47}, {"member": "3 × (HCl taken up) on each face", "note": "A film that we count as having left this phase is 0.20 J/m² lower in r²SCAN+rVV10. Its faces have over 11 μC/cm² of uncancelled charge. Any faces with which it leaves its phase are passed over, so its faces needn't be those that it has at other thicknesses. It lies on another cut of the crystal than the one that breaks the fewest bonds, on which it ended higher or left its phase. Its cut leaves part of a rumpled layer on each face, so each of its layers here joins parts of two. Like films may lie on either cut, and a difference between them can be mainly due to that. The bare film that its change counts from lies on another cut of the crystal, so that change includes rearranging the film from one cut to the other. The bare film that its change counts from is only metastable, 0.27 J/m² over one that has left the phase, in r²SCAN+rVV10.", "r²SCAN+rVV10": 2.83, "one-shot HSE06": 3.96}, {"member": "1 × (NH3 taken up) on each face", "note": "A film that we count as having left this phase is 0.04 J/m² lower in r²SCAN+rVV10. Its faces have over 11 μC/cm² of uncancelled charge. The bare film that its change counts from is only metastable, 0.27 J/m² over one that has left the phase, in r²SCAN+rVV10.", "r²SCAN+rVV10": 2.4, "one-shot HSE06": 3.31}, {"member": "3 × (NH3 taken up) on each face", "note": "A film that we count as having left this phase is 0.25 J/m² lower in r²SCAN+rVV10. Its faces have over 11 μC/cm² of uncancelled charge. Any faces with which it leaves its phase are passed over, so its faces needn't be those that it has at other thicknesses. The bare film that its change counts from is only metastable, 0.27 J/m² over one that has left the phase, in r²SCAN+rVV10. Some of its molecules are on no cation, and its levels depend on how those are turned, so they aren't compared."}, {"member": "1 × (O replaced by 2 F) on each face", "note": "A film that we count as having left this phase is 0.23 J/m² lower in r²SCAN+rVV10. Its faces have over 11 μC/cm² of uncancelled charge. Any faces with which it leaves its phase are passed over, so its faces needn't be those that it has at other thicknesses. The bare film that its change counts from is only metastable, 0.27 J/m² over one that has left the phase, in r²SCAN+rVV10.", "r²SCAN+rVV10": 3.37, "one-shot HSE06": 4.64, "HSE06": 4.42}, {"member": "2 × (O replaced by 2 F) on each face", "note": "A film that we count as having left this phase is 0.24 J/m² lower in r²SCAN+rVV10. Its faces have over 11 μC/cm² of uncancelled charge. Any faces with which it leaves its phase are passed over, so its faces needn't be those that it has at other thicknesses. The bare film that its change counts from is only metastable, 0.27 J/m² over one that has left the phase, in r²SCAN+rVV10.", "r²SCAN+rVV10": 3.96, "one-shot HSE06": 5.21}, {"member": "3 × (O replaced by 2 F) on each face", "note": "A film that we count as having left this phase is 0.01 J/m² lower in r²SCAN+rVV10. Its faces have over 11 μC/cm² of uncancelled charge. It lies on another cut of the crystal than the one that breaks the fewest bonds, on which it ended higher or left its phase. Its cut leaves part of a rumpled layer on each face, so each of its layers here joins parts of two. Like films may lie on either cut, and a difference between them can be mainly due to that. The bare film that its change counts from lies on another cut of the crystal, so that change includes rearranging the film from one cut to the other. The bare film that its change counts from is only metastable, 0.27 J/m² over one that has left the phase, in r²SCAN+rVV10.", "r²SCAN+rVV10": 3.69, "one-shot HSE06": 4.97}, {"member": "1 × (O replaced by 2 Cl) on each face", "note": "A film that we count as having left this phase is 0.25 J/m² lower in r²SCAN+rVV10. Its faces have over 11 μC/cm² of uncancelled charge. Any faces with which it leaves its phase are passed over, so its faces needn't be those that it has at other thicknesses. The bare film that its change counts from is only metastable, 0.27 J/m² over one that has left the phase, in r²SCAN+rVV10.", "r²SCAN+rVV10": 2.82, "one-shot HSE06": 3.97}, {"member": "1 × (O replaced by NH) on each face", "note": "A film that we count as having left this phase is 0.07 J/m² lower in r²SCAN+rVV10. Its faces have over 11 μC/cm² of uncancelled charge. The bare film that its change counts from is only metastable, 0.27 J/m² over one that has left the phase, in r²SCAN+rVV10.", "r²SCAN+rVV10": 2.71, "one-shot HSE06": 3.7, "HSE06": 3.5}, {"member": "3 × (O replaced by NH) on each face", "note": "A film that we count as having left this phase is 0.18 J/m² lower in r²SCAN+rVV10. Its faces have over 11 μC/cm² of uncancelled charge. Any faces with which it leaves its phase are passed over, so its faces needn't be those that it has at other thicknesses. The bare film that its change counts from is only metastable, 0.27 J/m² over one that has left the phase, in r²SCAN+rVV10.", "r²SCAN+rVV10": 2.64, "one-shot HSE06": 3.45, "HSE06": 3.26}, {"member": "1 × (3 O replaced by 2 N) on each face", "note": "It has left its phase, as it was cut. The bare film that its change counts from is only metastable, 0.27 J/m² over one that has left the phase, in r²SCAN+rVV10.", "r²SCAN+rVV10": 4.01, "one-shot HSE06": 4.86, "HSE06": 4.74}, {"member": "1 × (O added as a peroxide) on each face", "note": "A film that we count as having left this phase is 0.02 J/m² lower in r²SCAN+rVV10. Its faces have over 11 μC/cm² of uncancelled charge. The bare film that its change counts from is only metastable, 0.27 J/m² over one that has left the phase, in r²SCAN+rVV10.", "r²SCAN+rVV10": 1.86, "one-shot HSE06": 3.27, "HSE06": 2.99}, {"member": "3 × (O added as a peroxide) on each face", "note": "Its faces have over 11 μC/cm² of uncancelled charge. The bare film that its change counts from is only metastable, 0.27 J/m² over one that has left the phase, in r²SCAN+rVV10.", "r²SCAN+rVV10": 1.8, "one-shot HSE06": 3.29}], "agreement": {"margin": 0.05, "all methods": {"on_each_member's_sign": {"agree": 18, "disagree": 0}, "on_each_pair's_order": {"agree": 136, "disagree": 4, "too_close_to_tell": 13}}, "one-shot HSE06 against r²SCAN+rVV10": {"on_each_member's_sign": {"agree": 18, "disagree": 0}, "on_each_pair's_order": {"agree": 136, "disagree": 4, "too_close_to_tell": 13}, "mean_difference": 1.12, "mean_absolute_difference_as_percent_of_the_mean_size": 37.2, "mean_absolute_difference_in_changes_between_members_as_percent_of_their_mean_size": 29.8}, "HSE06 against r²SCAN+rVV10": {"on_each_member's_sign": {"agree": 7, "disagree": 0}, "on_each_pair's_order": {"agree": 19, "disagree": 0, "too_close_to_tell": 2}, "mean_difference": 0.871, "mean_absolute_difference_as_percent_of_the_mean_size": 30.2, "mean_absolute_difference_in_changes_between_members_as_percent_of_their_mean_size": 24.9}}}, {"quantity": "the vacuum's level beside the polarisation's negative face, over that beside its positive one, in eV", "methods_and_checks": [{"for": ["bare"], "about": "Single points, in VASP unless another code is named, on r²SCAN+rVV10 structures that the learned potential PET-MAD searched, at 0 K with static nuclei. One-shot HSE06 is HSE06's energy and levels on r²SCAN+rVV10's orbitals, without self-consistency. It hasn't been checked against measurements. A search with twice the effort, from another seed, found a lower form, by over 0.02 J/m², in 0 of 40 bare films that keep their phase. The largest gain was 0.00 J/m², or 0% of their mean surface energy. The records give the forms so found, but a film with no such start may have missed as much."}, {"for": ["1 × (H2O taken up) on each face", "2 × (H2O taken up) on each face", "3 × (H2O taken up) on each face", "1 × (HF taken up) on each face", "3 × (HF taken up) on each face", "1 × (HCl taken up) on each face", "3 × (HCl taken up) on each face", "1 × (NH3 taken up) on each face", "1 × (O replaced by NH) on each face", "3 × (O replaced by NH) on each face"], "about": "Single points, in VASP unless another code is named, on r²SCAN+rVV10 structures that the learned potential PET-MAD searched, at 0 K with static nuclei. One-shot HSE06 is HSE06's energy and levels on r²SCAN+rVV10's orbitals, without self-consistency. It hasn't been checked against measurements. A search with twice the effort, from another seed, found a lower form, by over 0.02 J/m², in 3 of 34 films with an ending or moved ions that keep their phase. The largest gain was 0.09 J/m², or 8% of their mean surface energy. The records give the forms so found, but a film with no such start may have missed as much. With hydrogen on the faces, the levels depend on which of several nearly tied arrangements is lowest. In 33 of our first 94 watered films with several forms, those within 0.1 eV of each other differed by over 0.5 eV in the vacuum's step, and by up to 1.9 eV, or 30% of an ionisation energy."}, {"for": ["1 × (O replaced by 2 F) on each face", "2 × (O replaced by 2 F) on each face", "3 × (O replaced by 2 F) on each face", "1 × (O replaced by 2 Cl) on each face", "1 × (3 O replaced by 2 N) on each face", "1 × (O added as a peroxide) on each face", "3 × (O added as a peroxide) on each face"], "about": "Single points, in VASP unless another code is named, on r²SCAN+rVV10 structures that the learned potential PET-MAD searched, at 0 K with static nuclei. One-shot HSE06 is HSE06's energy and levels on r²SCAN+rVV10's orbitals, without self-consistency. It hasn't been checked against measurements. A search with twice the effort, from another seed, found a lower form, by over 0.02 J/m², in 3 of 34 films with an ending or moved ions that keep their phase. The largest gain was 0.09 J/m², or 8% of their mean surface energy. The records give the forms so found, but a film with no such start may have missed as much."}], "members": [{"member": "bare", "note": "A film that we count as having left this phase is 0.27 J/m² lower in r²SCAN+rVV10. Its faces have over 11 μC/cm² of uncancelled charge. Any faces with which it leaves its phase are passed over, so its faces needn't be those that it has at other thicknesses.", "r²SCAN+rVV10": 2.63, "r²SCAN": 2.64, "PBEsol": 2.41, "LDA": 2.4}, {"member": "1 × (H2O taken up) on each face", "note": "A film that we count as having left this phase is 0.08 J/m² lower in r²SCAN+rVV10. Its faces have over 11 μC/cm² of uncancelled charge. The bare film that its change counts from is only metastable, 0.27 J/m² over one that has left the phase, in r²SCAN+rVV10.", "r²SCAN+rVV10": 2.26, "r²SCAN": 2.27, "PBEsol": 2.05, "LDA": 2.0}, {"member": "2 × (H2O taken up) on each face", "note": "A film that we count as having left this phase is 0.40 J/m² lower in r²SCAN+rVV10. Its faces have over 11 μC/cm² of uncancelled charge. Any faces with which it leaves its phase are passed over, so its faces needn't be those that it has at other thicknesses. The bare film that its change counts from is only metastable, 0.27 J/m² over one that has left the phase, in r²SCAN+rVV10.", "r²SCAN+rVV10": 2.58, "r²SCAN": 2.58, "PBEsol": 2.38, "LDA": 2.37}, {"member": "3 × (H2O taken up) on each face", "note": "A film that we count as having left this phase is 0.35 J/m² lower in r²SCAN+rVV10. Its faces have over 11 μC/cm² of uncancelled charge. Any faces with which it leaves its phase are passed over, so its faces needn't be those that it has at other thicknesses. The bare film that its change counts from is only metastable, 0.27 J/m² over one that has left the phase, in r²SCAN+rVV10.", "r²SCAN+rVV10": 2.8, "r²SCAN": 2.81, "PBEsol": 2.59, "LDA": 2.6}, {"member": "1 × (HF taken up) on each face", "note": "A film that we count as having left this phase is 0.18 J/m² lower in r²SCAN+rVV10. Its faces have over 11 μC/cm² of uncancelled charge. Any faces with which it leaves its phase are passed over, so its faces needn't be those that it has at other thicknesses. The bare film that its change counts from is only metastable, 0.27 J/m² over one that has left the phase, in r²SCAN+rVV10.", "r²SCAN+rVV10": 2.61, "r²SCAN": 2.62, "PBEsol": 2.39, "LDA": 2.35}, {"member": "3 × (HF taken up) on each face", "note": "A film that we count as having left this phase is 0.33 J/m² lower in r²SCAN+rVV10. Its faces have over 11 μC/cm² of uncancelled charge. Any faces with which it leaves its phase are passed over, so its faces needn't be those that it has at other thicknesses. The bare film that its change counts from is only metastable, 0.27 J/m² over one that has left the phase, in r²SCAN+rVV10.", "r²SCAN+rVV10": 2.47, "r²SCAN": 2.47, "PBEsol": 2.31, "LDA": 2.31}, {"member": "1 × (HCl taken up) on each face", "note": "A film that we count as having left this phase is 0.17 J/m² lower in r²SCAN+rVV10. Its faces have over 11 μC/cm² of uncancelled charge. Any faces with which it leaves its phase are passed over, so its faces needn't be those that it has at other thicknesses. The bare film that its change counts from is only metastable, 0.27 J/m² over one that has left the phase, in r²SCAN+rVV10.", "r²SCAN+rVV10": 2.31, "r²SCAN": 2.31, "PBEsol": 2.08, "LDA": 2.05}, {"member": "3 × (HCl taken up) on each face", "note": "A film that we count as having left this phase is 0.20 J/m² lower in r²SCAN+rVV10. Its faces have over 11 μC/cm² of uncancelled charge. Any faces with which it leaves its phase are passed over, so its faces needn't be those that it has at other thicknesses. It lies on another cut of the crystal than the one that breaks the fewest bonds, on which it ended higher or left its phase. Its cut leaves part of a rumpled layer on each face, so each of its layers here joins parts of two. Like films may lie on either cut, and a difference between them can be mainly due to that. The bare film that its change counts from lies on another cut of the crystal, so that change includes rearranging the film from one cut to the other. The bare film that its change counts from is only metastable, 0.27 J/m² over one that has left the phase, in r²SCAN+rVV10.", "r²SCAN+rVV10": 1.77, "r²SCAN": 1.78, "PBEsol": 1.6, "LDA": 1.58}, {"member": "1 × (NH3 taken up) on each face", "note": "A film that we count as having left this phase is 0.04 J/m² lower in r²SCAN+rVV10. Its faces have over 11 μC/cm² of uncancelled charge. The bare film that its change counts from is only metastable, 0.27 J/m² over one that has left the phase, in r²SCAN+rVV10.", "r²SCAN+rVV10": 2.24, "r²SCAN": 2.25, "PBEsol": 2.03, "LDA": 1.99}, {"member": "1 × (O replaced by 2 F) on each face", "note": "A film that we count as having left this phase is 0.23 J/m² lower in r²SCAN+rVV10. Its faces have over 11 μC/cm² of uncancelled charge. Any faces with which it leaves its phase are passed over, so its faces needn't be those that it has at other thicknesses. The bare film that its change counts from is only metastable, 0.27 J/m² over one that has left the phase, in r²SCAN+rVV10.", "r²SCAN+rVV10": 2.34, "r²SCAN": 2.35, "PBEsol": 2.14, "LDA": 2.12}, {"member": "2 × (O replaced by 2 F) on each face", "note": "A film that we count as having left this phase is 0.24 J/m² lower in r²SCAN+rVV10. Its faces have over 11 μC/cm² of uncancelled charge. Any faces with which it leaves its phase are passed over, so its faces needn't be those that it has at other thicknesses. The bare film that its change counts from is only metastable, 0.27 J/m² over one that has left the phase, in r²SCAN+rVV10.", "r²SCAN+rVV10": 1.64, "r²SCAN": 1.64, "PBEsol": 1.48, "LDA": 1.47}, {"member": "3 × (O replaced by 2 F) on each face", "note": "A film that we count as having left this phase is 0.01 J/m² lower in r²SCAN+rVV10. Its faces have over 11 μC/cm² of uncancelled charge. It lies on another cut of the crystal than the one that breaks the fewest bonds, on which it ended higher or left its phase. Its cut leaves part of a rumpled layer on each face, so each of its layers here joins parts of two. Like films may lie on either cut, and a difference between them can be mainly due to that. The bare film that its change counts from lies on another cut of the crystal, so that change includes rearranging the film from one cut to the other. The bare film that its change counts from is only metastable, 0.27 J/m² over one that has left the phase, in r²SCAN+rVV10.", "r²SCAN+rVV10": 2.9, "r²SCAN": 2.9, "PBEsol": 2.66, "LDA": 2.64}, {"member": "1 × (O replaced by 2 Cl) on each face", "note": "A film that we count as having left this phase is 0.25 J/m² lower in r²SCAN+rVV10. Its faces have over 11 μC/cm² of uncancelled charge. Any faces with which it leaves its phase are passed over, so its faces needn't be those that it has at other thicknesses. The bare film that its change counts from is only metastable, 0.27 J/m² over one that has left the phase, in r²SCAN+rVV10.", "r²SCAN+rVV10": 2.06, "r²SCAN": 2.07, "PBEsol": 1.86, "LDA": 1.85}, {"member": "1 × (O replaced by NH) on each face", "note": "A film that we count as having left this phase is 0.07 J/m² lower in r²SCAN+rVV10. Its faces have over 11 μC/cm² of uncancelled charge. The bare film that its change counts from is only metastable, 0.27 J/m² over one that has left the phase, in r²SCAN+rVV10.", "r²SCAN+rVV10": 1.87, "r²SCAN": 1.88, "PBEsol": 1.73, "LDA": 1.75}, {"member": "3 × (O replaced by NH) on each face", "note": "A film that we count as having left this phase is 0.18 J/m² lower in r²SCAN+rVV10. Its faces have over 11 μC/cm² of uncancelled charge. Any faces with which it leaves its phase are passed over, so its faces needn't be those that it has at other thicknesses. The bare film that its change counts from is only metastable, 0.27 J/m² over one that has left the phase, in r²SCAN+rVV10.", "r²SCAN+rVV10": 1.85, "r²SCAN": 1.86, "PBEsol": 1.67, "LDA": 1.64}, {"member": "1 × (3 O replaced by 2 N) on each face", "note": "It has left its phase, as it was cut. The bare film that its change counts from is only metastable, 0.27 J/m² over one that has left the phase, in r²SCAN+rVV10.", "r²SCAN+rVV10": -0.01, "r²SCAN": -0.01, "PBEsol": -0.01, "LDA": -0.01}, {"member": "1 × (O added as a peroxide) on each face", "note": "A film that we count as having left this phase is 0.02 J/m² lower in r²SCAN+rVV10. Its faces have over 11 μC/cm² of uncancelled charge. The bare film that its change counts from is only metastable, 0.27 J/m² over one that has left the phase, in r²SCAN+rVV10.", "r²SCAN+rVV10": 2.94, "r²SCAN": 2.95, "PBEsol": 2.73, "LDA": 2.7}, {"member": "3 × (O added as a peroxide) on each face", "note": "Its faces have over 11 μC/cm² of uncancelled charge. The bare film that its change counts from is only metastable, 0.27 J/m² over one that has left the phase, in r²SCAN+rVV10.", "r²SCAN+rVV10": 2.18, "r²SCAN": 2.19, "PBEsol": 2.02, "LDA": 2.01}], "agreement": {"margin": 0.05, "all methods": {"on_each_member's_sign": {"agree": 17, "disagree": 0, "too_close_to_tell": 1}, "on_each_pair's_order": {"agree": 139, "disagree": 0, "too_close_to_tell": 14}}, "r²SCAN against r²SCAN+rVV10": {"on_each_member's_sign": {"agree": 17, "disagree": 0, "too_close_to_tell": 1}, "on_each_pair's_order": {"agree": 145, "disagree": 0, "too_close_to_tell": 8}, "mean_difference": 0.00667, "mean_absolute_difference_as_percent_of_the_mean_size": 0.3, "mean_absolute_difference_in_changes_between_members_as_percent_of_their_mean_size": 0.7}, "PBEsol against r²SCAN+rVV10": {"on_each_member's_sign": {"agree": 17, "disagree": 0, "too_close_to_tell": 1}, "on_each_pair's_order": {"agree": 142, "disagree": 0, "too_close_to_tell": 11}, "mean_difference": -0.184, "mean_absolute_difference_as_percent_of_the_mean_size": 8.4, "mean_absolute_difference_in_changes_between_members_as_percent_of_their_mean_size": 7.5}, "LDA against r²SCAN+rVV10": {"on_each_member's_sign": {"agree": 17, "disagree": 0, "too_close_to_tell": 1}, "on_each_pair's_order": {"agree": 140, "disagree": 0, "too_close_to_tell": 13}, "mean_difference": -0.201, "mean_absolute_difference_as_percent_of_the_mean_size": 9.2, "mean_absolute_difference_in_changes_between_members_as_percent_of_their_mean_size": 9.8}}}, {"quantity": "the polar shift in the film's middle, as a percentage of the crystal's", "methods_and_checks": [{"for": ["bare"], "about": "Single points, in VASP unless another code is named, on r²SCAN+rVV10 structures that the learned potential PET-MAD searched, at 0 K with static nuclei. One-shot HSE06 is HSE06's energy and levels on r²SCAN+rVV10's orbitals, without self-consistency. It hasn't been checked against measurements. A search with twice the effort, from another seed, found a lower form, by over 0.02 J/m², in 0 of 40 bare films that keep their phase. The largest gain was 0.00 J/m², or 0% of their mean surface energy. The records give the forms so found, but a film with no such start may have missed as much."}, {"for": ["1 × (H2O taken up) on each face", "2 × (H2O taken up) on each face", "3 × (H2O taken up) on each face", "4 × (H2O taken up) on each face", "5 × (H2O taken up) on each face", "1 × (HF taken up) on each face", "3 × (HF taken up) on each face", "1 × (HCl taken up) on each face", "3 × (HCl taken up) on each face", "1 × (NH3 taken up) on each face", "3 × (NH3 taken up) on each face", "1 × (O replaced by NH) on each face", "3 × (O replaced by NH) on each face"], "about": "Single points, in VASP unless another code is named, on r²SCAN+rVV10 structures that the learned potential PET-MAD searched, at 0 K with static nuclei. One-shot HSE06 is HSE06's energy and levels on r²SCAN+rVV10's orbitals, without self-consistency. It hasn't been checked against measurements. A search with twice the effort, from another seed, found a lower form, by over 0.02 J/m², in 3 of 34 films with an ending or moved ions that keep their phase. The largest gain was 0.09 J/m², or 8% of their mean surface energy. The records give the forms so found, but a film with no such start may have missed as much. With hydrogen on the faces, the levels depend on which of several nearly tied arrangements is lowest. In 33 of our first 94 watered films with several forms, those within 0.1 eV of each other differed by over 0.5 eV in the vacuum's step, and by up to 1.9 eV, or 30% of an ionisation energy."}, {"for": ["1 × (O replaced by 2 F) on each face", "2 × (O replaced by 2 F) on each face", "3 × (O replaced by 2 F) on each face", "1 × (O replaced by 2 Cl) on each face", "1 × (3 O replaced by 2 N) on each face", "1 × (O added as a peroxide) on each face", "3 × (O added as a peroxide) on each face"], "about": "Single points, in VASP unless another code is named, on r²SCAN+rVV10 structures that the learned potential PET-MAD searched, at 0 K with static nuclei. One-shot HSE06 is HSE06's energy and levels on r²SCAN+rVV10's orbitals, without self-consistency. It hasn't been checked against measurements. A search with twice the effort, from another seed, found a lower form, by over 0.02 J/m², in 3 of 34 films with an ending or moved ions that keep their phase. The largest gain was 0.09 J/m², or 8% of their mean surface energy. The records give the forms so found, but a film with no such start may have missed as much."}], "members": [{"member": "bare", "note": "A film that we count as having left this phase is 0.27 J/m² lower in r²SCAN+rVV10. Its faces have over 11 μC/cm² of uncancelled charge. Any faces with which it leaves its phase are passed over, so its faces needn't be those that it has at other thicknesses.", "r²SCAN+rVV10": 54.0}, {"member": "1 × (H2O taken up) on each face", "note": "A film that we count as having left this phase is 0.08 J/m² lower in r²SCAN+rVV10. Its faces have over 11 μC/cm² of uncancelled charge. The bare film that its change counts from is only metastable, 0.27 J/m² over one that has left the phase, in r²SCAN+rVV10.", "r²SCAN+rVV10": 49.0}, {"member": "2 × (H2O taken up) on each face", "note": "A film that we count as having left this phase is 0.40 J/m² lower in r²SCAN+rVV10. Its faces have over 11 μC/cm² of uncancelled charge. Any faces with which it leaves its phase are passed over, so its faces needn't be those that it has at other thicknesses. The bare film that its change counts from is only metastable, 0.27 J/m² over one that has left the phase, in r²SCAN+rVV10.", "r²SCAN+rVV10": 51.0}, {"member": "3 × (H2O taken up) on each face", "note": "A film that we count as having left this phase is 0.35 J/m² lower in r²SCAN+rVV10. Its faces have over 11 μC/cm² of uncancelled charge. Any faces with which it leaves its phase are passed over, so its faces needn't be those that it has at other thicknesses. The bare film that its change counts from is only metastable, 0.27 J/m² over one that has left the phase, in r²SCAN+rVV10.", "r²SCAN+rVV10": 61.0}, {"member": "4 × (H2O taken up) on each face", "note": "A film that we count as having left this phase is 0.34 J/m² lower in r²SCAN+rVV10. Its faces have over 11 μC/cm² of uncancelled charge. Any faces with which it leaves its phase are passed over, so its faces needn't be those that it has at other thicknesses. The bare film that its change counts from is only metastable, 0.27 J/m² over one that has left the phase, in r²SCAN+rVV10. Some of its molecules are on no cation, and its levels depend on how those are turned, so they aren't compared.", "r²SCAN+rVV10": 55.0}, {"member": "5 × (H2O taken up) on each face", "note": "Its faces have over 11 μC/cm² of uncancelled charge. The first empty level of the film lies so near the vacuum's that it may be a state of the vacuum. The bare film that its change counts from is only metastable, 0.27 J/m² over one that has left the phase, in r²SCAN+rVV10. Some of its molecules are on no cation, and its levels depend on how those are turned, so they aren't compared.", "r²SCAN+rVV10": 56.0}, {"member": "1 × (HF taken up) on each face", "note": "A film that we count as having left this phase is 0.18 J/m² lower in r²SCAN+rVV10. Its faces have over 11 μC/cm² of uncancelled charge. Any faces with which it leaves its phase are passed over, so its faces needn't be those that it has at other thicknesses. The bare film that its change counts from is only metastable, 0.27 J/m² over one that has left the phase, in r²SCAN+rVV10.", "r²SCAN+rVV10": 49.0}, {"member": "3 × (HF taken up) on each face", "note": "A film that we count as having left this phase is 0.33 J/m² lower in r²SCAN+rVV10. Its faces have over 11 μC/cm² of uncancelled charge. Any faces with which it leaves its phase are passed over, so its faces needn't be those that it has at other thicknesses. The bare film that its change counts from is only metastable, 0.27 J/m² over one that has left the phase, in r²SCAN+rVV10.", "r²SCAN+rVV10": 47.0}, {"member": "1 × (HCl taken up) on each face", "note": "A film that we count as having left this phase is 0.17 J/m² lower in r²SCAN+rVV10. Its faces have over 11 μC/cm² of uncancelled charge. Any faces with which it leaves its phase are passed over, so its faces needn't be those that it has at other thicknesses. The bare film that its change counts from is only metastable, 0.27 J/m² over one that has left the phase, in r²SCAN+rVV10.", "r²SCAN+rVV10": 51.0}, {"member": "3 × (HCl taken up) on each face", "note": "A film that we count as having left this phase is 0.20 J/m² lower in r²SCAN+rVV10. Its faces have over 11 μC/cm² of uncancelled charge. Any faces with which it leaves its phase are passed over, so its faces needn't be those that it has at other thicknesses. It lies on another cut of the crystal than the one that breaks the fewest bonds, on which it ended higher or left its phase. Its cut leaves part of a rumpled layer on each face, so each of its layers here joins parts of two. Like films may lie on either cut, and a difference between them can be mainly due to that. The bare film that its change counts from lies on another cut of the crystal, so that change includes rearranging the film from one cut to the other. The bare film that its change counts from is only metastable, 0.27 J/m² over one that has left the phase, in r²SCAN+rVV10.", "r²SCAN+rVV10": 52.0}, {"member": "1 × (NH3 taken up) on each face", "note": "A film that we count as having left this phase is 0.04 J/m² lower in r²SCAN+rVV10. Its faces have over 11 μC/cm² of uncancelled charge. The bare film that its change counts from is only metastable, 0.27 J/m² over one that has left the phase, in r²SCAN+rVV10.", "r²SCAN+rVV10": 51.0}, {"member": "3 × (NH3 taken up) on each face", "note": "A film that we count as having left this phase is 0.25 J/m² lower in r²SCAN+rVV10. Its faces have over 11 μC/cm² of uncancelled charge. Any faces with which it leaves its phase are passed over, so its faces needn't be those that it has at other thicknesses. The bare film that its change counts from is only metastable, 0.27 J/m² over one that has left the phase, in r²SCAN+rVV10. Some of its molecules are on no cation, and its levels depend on how those are turned, so they aren't compared.", "r²SCAN+rVV10": 55.0}, {"member": "1 × (O replaced by 2 F) on each face", "note": "A film that we count as having left this phase is 0.23 J/m² lower in r²SCAN+rVV10. Its faces have over 11 μC/cm² of uncancelled charge. Any faces with which it leaves its phase are passed over, so its faces needn't be those that it has at other thicknesses. The bare film that its change counts from is only metastable, 0.27 J/m² over one that has left the phase, in r²SCAN+rVV10.", "r²SCAN+rVV10": 51.0}, {"member": "2 × (O replaced by 2 F) on each face", "note": "A film that we count as having left this phase is 0.24 J/m² lower in r²SCAN+rVV10. Its faces have over 11 μC/cm² of uncancelled charge. Any faces with which it leaves its phase are passed over, so its faces needn't be those that it has at other thicknesses. The bare film that its change counts from is only metastable, 0.27 J/m² over one that has left the phase, in r²SCAN+rVV10.", "r²SCAN+rVV10": 53.0}, {"member": "3 × (O replaced by 2 F) on each face", "note": "A film that we count as having left this phase is 0.01 J/m² lower in r²SCAN+rVV10. Its faces have over 11 μC/cm² of uncancelled charge. It lies on another cut of the crystal than the one that breaks the fewest bonds, on which it ended higher or left its phase. Its cut leaves part of a rumpled layer on each face, so each of its layers here joins parts of two. Like films may lie on either cut, and a difference between them can be mainly due to that. The bare film that its change counts from lies on another cut of the crystal, so that change includes rearranging the film from one cut to the other. The bare film that its change counts from is only metastable, 0.27 J/m² over one that has left the phase, in r²SCAN+rVV10.", "r²SCAN+rVV10": 64.0}, {"member": "1 × (O replaced by 2 Cl) on each face", "note": "A film that we count as having left this phase is 0.25 J/m² lower in r²SCAN+rVV10. Its faces have over 11 μC/cm² of uncancelled charge. Any faces with which it leaves its phase are passed over, so its faces needn't be those that it has at other thicknesses. The bare film that its change counts from is only metastable, 0.27 J/m² over one that has left the phase, in r²SCAN+rVV10.", "r²SCAN+rVV10": 51.0}, {"member": "1 × (O replaced by NH) on each face", "note": "A film that we count as having left this phase is 0.07 J/m² lower in r²SCAN+rVV10. Its faces have over 11 μC/cm² of uncancelled charge. The bare film that its change counts from is only metastable, 0.27 J/m² over one that has left the phase, in r²SCAN+rVV10.", "r²SCAN+rVV10": 57.0}, {"member": "3 × (O replaced by NH) on each face", "note": "A film that we count as having left this phase is 0.18 J/m² lower in r²SCAN+rVV10. Its faces have over 11 μC/cm² of uncancelled charge. Any faces with which it leaves its phase are passed over, so its faces needn't be those that it has at other thicknesses. The bare film that its change counts from is only metastable, 0.27 J/m² over one that has left the phase, in r²SCAN+rVV10.", "r²SCAN+rVV10": 47.0}, {"member": "1 × (3 O replaced by 2 N) on each face", "note": "It has left its phase, as it was cut. The bare film that its change counts from is only metastable, 0.27 J/m² over one that has left the phase, in r²SCAN+rVV10."}, {"member": "1 × (O added as a peroxide) on each face", "note": "A film that we count as having left this phase is 0.02 J/m² lower in r²SCAN+rVV10. Its faces have over 11 μC/cm² of uncancelled charge. The bare film that its change counts from is only metastable, 0.27 J/m² over one that has left the phase, in r²SCAN+rVV10.", "r²SCAN+rVV10": 44.0}, {"member": "3 × (O added as a peroxide) on each face", "note": "Its faces have over 11 μC/cm² of uncancelled charge. The bare film that its change counts from is only metastable, 0.27 J/m² over one that has left the phase, in r²SCAN+rVV10.", "r²SCAN+rVV10": 53.0}]}, {"quantity": "the film's energy over the compound's usual crystal, against free H2O at 0 K, in meV per cation", "methods_and_checks": ["Single points, in VASP unless another code is named, on r²SCAN+rVV10 structures that the learned potential PET-MAD searched, at 0 K with static nuclei. One-shot HSE06 is HSE06's energy and levels on r²SCAN+rVV10's orbitals, without self-consistency. r²SCAN+rVV10's adsorption energies of water, with no vibrations, against 10 heats measured on oxides' powders: 39% off on average (our mark is 25%), and 10 are too large in size; the changes between them are 59% off (mark 50%), and 26 of 33 go the right way. This missed our marks. r²SCAN+rVV10's adsorption energies of water and ammonia, with no vibrations, against 6 from thermal desorption off single faces of TiO2 and MgO: 24% off on average (our mark is 25%), and 5 are too large in size; the changes between them are 40% off (mark 50%), and 6 of 6 go the right way. This met our marks. r²SCAN+rVV10's surface energies with water, against 7 measured on powders: 62% off on average (our mark is 25%), and 0 are too large in size; the changes between them are 92% off (mark 50%), and 13 of 17 go the right way. This missed our marks. A search with twice the effort, from another seed, found a lower form, by over 0.02 J/m², in 3 of 34 films with an ending or moved ions that keep their phase. The largest gain was 0.09 J/m², or 8% of their mean surface energy. The records give the forms so found, but a film with no such start may have missed as much."], "members": [{"member": "1 × (H2O taken up) on each face", "note": "A film that we count as having left this phase is 0.08 J/m² lower in r²SCAN+rVV10. Its faces have over 11 μC/cm² of uncancelled charge. The bare film that its change counts from is only metastable, 0.27 J/m² over one that has left the phase, in r²SCAN+rVV10.", "r²SCAN+rVV10": 397.6, "r²SCAN": 350.7, "PBEsol": 329.5, "LDA": 346.5, "one-shot HSE06": 327.1}, {"member": "2 × (H2O taken up) on each face", "note": "A film that we count as having left this phase is 0.40 J/m² lower in r²SCAN+rVV10. Its faces have over 11 μC/cm² of uncancelled charge. Any faces with which it leaves its phase are passed over, so its faces needn't be those that it has at other thicknesses. The bare film that its change counts from is only metastable, 0.27 J/m² over one that has left the phase, in r²SCAN+rVV10.", "r²SCAN+rVV10": 221.5, "r²SCAN": 193.7, "PBEsol": 169.8, "LDA": 136.6, "one-shot HSE06": 194.5}, {"member": "3 × (H2O taken up) on each face", "note": "A film that we count as having left this phase is 0.35 J/m² lower in r²SCAN+rVV10. Its faces have over 11 μC/cm² of uncancelled charge. Any faces with which it leaves its phase are passed over, so its faces needn't be those that it has at other thicknesses. The bare film that its change counts from is only metastable, 0.27 J/m² over one that has left the phase, in r²SCAN+rVV10.", "r²SCAN+rVV10": 73.2, "r²SCAN": 69.9, "PBEsol": 52.5, "LDA": -38.2, "one-shot HSE06": 104.4}, {"member": "4 × (H2O taken up) on each face", "note": "A film that we count as having left this phase is 0.34 J/m² lower in r²SCAN+rVV10. Its faces have over 11 μC/cm² of uncancelled charge. Any faces with which it leaves its phase are passed over, so its faces needn't be those that it has at other thicknesses. The bare film that its change counts from is only metastable, 0.27 J/m² over one that has left the phase, in r²SCAN+rVV10. Some of its molecules are on no cation, and its levels depend on how those are turned, so they aren't compared.", "r²SCAN+rVV10": -37.0, "r²SCAN": -27.4, "PBEsol": -51.4, "LDA": -180.8, "one-shot HSE06": 20.7}, {"member": "5 × (H2O taken up) on each face", "note": "Its faces have over 11 μC/cm² of uncancelled charge. The first empty level of the film lies so near the vacuum's that it may be a state of the vacuum. The bare film that its change counts from is only metastable, 0.27 J/m² over one that has left the phase, in r²SCAN+rVV10. Some of its molecules are on no cation, and its levels depend on how those are turned, so they aren't compared.", "r²SCAN+rVV10": -136.4, "r²SCAN": -112.5, "PBEsol": -149.0, "LDA": -321.9, "one-shot HSE06": -49.3}], "agreement": {"margin": 3.0, "all methods": {"on_each_member's_sign": {"agree": 3, "disagree": 2}, "on_each_pair's_order": {"agree": 10, "disagree": 0}}, "r²SCAN against r²SCAN+rVV10": {"on_each_member's_sign": {"agree": 5, "disagree": 0}, "on_each_pair's_order": {"agree": 10, "disagree": 0}, "mean_difference": -8.9, "mean_absolute_difference_as_percent_of_the_mean_size": 12.9, "mean_absolute_difference_in_changes_between_members_as_percent_of_their_mean_size": 13.5}, "PBEsol against r²SCAN+rVV10": {"on_each_member's_sign": {"agree": 5, "disagree": 0}, "on_each_pair's_order": {"agree": 10, "disagree": 0}, "mean_difference": -33.5, "mean_absolute_difference_as_percent_of_the_mean_size": 19.3, "mean_absolute_difference_in_changes_between_members_as_percent_of_their_mean_size": 11.2}, "LDA against r²SCAN+rVV10": {"on_each_member's_sign": {"agree": 4, "disagree": 1}, "on_each_pair's_order": {"agree": 10, "disagree": 0}, "mean_difference": -115.0, "mean_absolute_difference_as_percent_of_the_mean_size": 66.6, "mean_absolute_difference_in_changes_between_members_as_percent_of_their_mean_size": 24.7}, "one-shot HSE06 against r²SCAN+rVV10": {"on_each_member's_sign": {"agree": 4, "disagree": 1}, "on_each_pair's_order": {"agree": 10, "disagree": 0}, "mean_difference": 15.7, "mean_absolute_difference_as_percent_of_the_mean_size": 31.6, "mean_absolute_difference_in_changes_between_members_as_percent_of_their_mean_size": 30.1}}}, {"quantity": "the energy of the change from the bare film, against free H2O at 0 K, in eV for each (H2O taken up)", "methods_and_checks": ["Single points, in VASP unless another code is named, on r²SCAN+rVV10 structures that the learned potential PET-MAD searched, at 0 K with static nuclei. One-shot HSE06 is HSE06's energy and levels on r²SCAN+rVV10's orbitals, without self-consistency. r²SCAN+rVV10's adsorption energies of water, with no vibrations, against 10 heats measured on oxides' powders: 39% off on average (our mark is 25%), and 10 are too large in size; the changes between them are 59% off (mark 50%), and 26 of 33 go the right way. This missed our marks. r²SCAN+rVV10's adsorption energies of water and ammonia, with no vibrations, against 6 from thermal desorption off single faces of TiO2 and MgO: 24% off on average (our mark is 25%), and 5 are too large in size; the changes between them are 40% off (mark 50%), and 6 of 6 go the right way. This met our marks. r²SCAN+rVV10's surface energies with water, against 7 measured on powders: 62% off on average (our mark is 25%), and 0 are too large in size; the changes between them are 92% off (mark 50%), and 13 of 17 go the right way. This missed our marks. A search with twice the effort, from another seed, found a lower form, by over 0.02 J/m², in 3 of 34 films with an ending or moved ions that keep their phase. The largest gain was 0.09 J/m², or 8% of their mean surface energy. The records give the forms so found, but a film with no such start may have missed as much."], "members": [{"member": "1 × (H2O taken up) on each face", "note": "A film that we count as having left this phase is 0.08 J/m² lower in r²SCAN+rVV10. Its faces have over 11 μC/cm² of uncancelled charge. The bare film that its change counts from is only metastable, 0.27 J/m² over one that has left the phase, in r²SCAN+rVV10.", "r²SCAN+rVV10": -2.561, "r²SCAN": -2.454, "PBEsol": -2.319, "LDA": -2.628, "one-shot HSE06": -2.345}, {"member": "2 × (H2O taken up) on each face", "note": "A film that we count as having left this phase is 0.40 J/m² lower in r²SCAN+rVV10. Its faces have over 11 μC/cm² of uncancelled charge. Any faces with which it leaves its phase are passed over, so its faces needn't be those that it has at other thicknesses. The bare film that its change counts from is only metastable, 0.27 J/m² over one that has left the phase, in r²SCAN+rVV10.", "r²SCAN+rVV10": -1.985, "r²SCAN": -1.855, "PBEsol": -1.798, "LDA": -2.154, "one-shot HSE06": -1.703}, {"member": "3 × (H2O taken up) on each face", "note": "A film that we count as having left this phase is 0.35 J/m² lower in r²SCAN+rVV10. Its faces have over 11 μC/cm² of uncancelled charge. Any faces with which it leaves its phase are passed over, so its faces needn't be those that it has at other thicknesses. The bare film that its change counts from is only metastable, 0.27 J/m² over one that has left the phase, in r²SCAN+rVV10.", "r²SCAN+rVV10": -1.718, "r²SCAN": -1.567, "PBEsol": -1.511, "LDA": -1.902, "one-shot HSE06": -1.376}, {"member": "4 × (H2O taken up) on each face", "note": "A film that we count as having left this phase is 0.34 J/m² lower in r²SCAN+rVV10. Its faces have over 11 μC/cm² of uncancelled charge. Any faces with which it leaves its phase are passed over, so its faces needn't be those that it has at other thicknesses. The bare film that its change counts from is only metastable, 0.27 J/m² over one that has left the phase, in r²SCAN+rVV10. Some of its molecules are on no cation, and its levels depend on how those are turned, so they aren't compared.", "r²SCAN+rVV10": -1.509, "r²SCAN": -1.37, "PBEsol": -1.341, "LDA": -1.712, "one-shot HSE06": -1.199}, {"member": "5 × (H2O taken up) on each face", "note": "Its faces have over 11 μC/cm² of uncancelled charge. The first empty level of the film lies so near the vacuum's that it may be a state of the vacuum. The bare film that its change counts from is only metastable, 0.27 J/m² over one that has left the phase, in r²SCAN+rVV10. Some of its molecules are on no cation, and its levels depend on how those are turned, so they aren't compared.", "r²SCAN+rVV10": -1.366, "r²SCAN": -1.232, "PBEsol": -1.229, "LDA": -1.595, "one-shot HSE06": -1.071}], "agreement": {"margin": 0.03, "all methods": {"on_each_member's_sign": {"agree": 5, "disagree": 0}, "on_each_pair's_order": {"agree": 10, "disagree": 0}}, "r²SCAN against r²SCAN+rVV10": {"on_each_member's_sign": {"agree": 5, "disagree": 0}, "on_each_pair's_order": {"agree": 10, "disagree": 0}, "mean_difference": 0.132, "mean_absolute_difference_as_percent_of_the_mean_size": 7.2, "mean_absolute_difference_in_changes_between_members_as_percent_of_their_mean_size": 3.4}, "PBEsol against r²SCAN+rVV10": {"on_each_member's_sign": {"agree": 5, "disagree": 0}, "on_each_pair's_order": {"agree": 10, "disagree": 0}, "mean_difference": 0.188, "mean_absolute_difference_as_percent_of_the_mean_size": 10.3, "mean_absolute_difference_in_changes_between_members_as_percent_of_their_mean_size": 8.7}, "LDA against r²SCAN+rVV10": {"on_each_member's_sign": {"agree": 5, "disagree": 0}, "on_each_pair's_order": {"agree": 10, "disagree": 0}, "mean_difference": -0.17, "mean_absolute_difference_as_percent_of_the_mean_size": 9.3, "mean_absolute_difference_in_changes_between_members_as_percent_of_their_mean_size": 12.5}, "one-shot HSE06 against r²SCAN+rVV10": {"on_each_member's_sign": {"agree": 5, "disagree": 0}, "on_each_pair's_order": {"agree": 10, "disagree": 0}, "mean_difference": 0.289, "mean_absolute_difference_as_percent_of_the_mean_size": 15.8, "mean_absolute_difference_in_changes_between_members_as_percent_of_their_mean_size": 9.8}}}, {"quantity": "the film's energy over the compound's usual crystal, against free HF at 0 K, in meV per cation", "methods_and_checks": ["Single points, in VASP unless another code is named, on r²SCAN+rVV10 structures that the learned potential PET-MAD searched, at 0 K with static nuclei. One-shot HSE06 is HSE06's energy and levels on r²SCAN+rVV10's orbitals, without self-consistency. It hasn't been checked against measurements. A search with twice the effort, from another seed, found a lower form, by over 0.02 J/m², in 3 of 34 films with an ending or moved ions that keep their phase. The largest gain was 0.09 J/m², or 8% of their mean surface energy. The records give the forms so found, but a film with no such start may have missed as much."], "members": [{"member": "1 × (HF taken up) on each face", "note": "A film that we count as having left this phase is 0.18 J/m² lower in r²SCAN+rVV10. Its faces have over 11 μC/cm² of uncancelled charge. Any faces with which it leaves its phase are passed over, so its faces needn't be those that it has at other thicknesses. The bare film that its change counts from is only metastable, 0.27 J/m² over one that has left the phase, in r²SCAN+rVV10.", "r²SCAN+rVV10": 330.1, "r²SCAN": 279.5, "PBEsol": 266.2, "LDA": 288.9, "one-shot HSE06": 257.6, "HSE06": 256.0}, {"member": "3 × (HF taken up) on each face", "note": "A film that we count as having left this phase is 0.33 J/m² lower in r²SCAN+rVV10. Its faces have over 11 μC/cm² of uncancelled charge. Any faces with which it leaves its phase are passed over, so its faces needn't be those that it has at other thicknesses. The bare film that its change counts from is only metastable, 0.27 J/m² over one that has left the phase, in r²SCAN+rVV10.", "r²SCAN+rVV10": -132.9, "r²SCAN": -151.6, "PBEsol": -127.1, "LDA": -192.5, "one-shot HSE06": -117.0}], "agreement": {"margin": 3.0, "all methods": {"on_each_member's_sign": {"agree": 2, "disagree": 0}, "on_each_pair's_order": {"agree": 1, "disagree": 0}}, "r²SCAN against r²SCAN+rVV10": {"on_each_member's_sign": {"agree": 2, "disagree": 0}, "on_each_pair's_order": {"agree": 1, "disagree": 0}, "mean_difference": -34.7, "mean_absolute_difference_as_percent_of_the_mean_size": 15.0, "mean_absolute_difference_in_changes_between_members_as_percent_of_their_mean_size": 6.9}, "PBEsol against r²SCAN+rVV10": {"on_each_member's_sign": {"agree": 2, "disagree": 0}, "on_each_pair's_order": {"agree": 1, "disagree": 0}, "mean_difference": -29.1, "mean_absolute_difference_as_percent_of_the_mean_size": 15.1, "mean_absolute_difference_in_changes_between_members_as_percent_of_their_mean_size": 15.1}, "LDA against r²SCAN+rVV10": {"on_each_member's_sign": {"agree": 2, "disagree": 0}, "on_each_pair's_order": {"agree": 1, "disagree": 0}, "mean_difference": -50.4, "mean_absolute_difference_as_percent_of_the_mean_size": 21.8, "mean_absolute_difference_in_changes_between_members_as_percent_of_their_mean_size": 4.0}, "one-shot HSE06 against r²SCAN+rVV10": {"on_each_member's_sign": {"agree": 2, "disagree": 0}, "on_each_pair's_order": {"agree": 1, "disagree": 0}, "mean_difference": -28.3, "mean_absolute_difference_as_percent_of_the_mean_size": 19.1, "mean_absolute_difference_in_changes_between_members_as_percent_of_their_mean_size": 19.1}}}, {"quantity": "the energy of the change from the bare film, against free HF at 0 K, in eV for each (HF taken up)", "methods_and_checks": ["Single points, in VASP unless another code is named, on r²SCAN+rVV10 structures that the learned potential PET-MAD searched, at 0 K with static nuclei. One-shot HSE06 is HSE06's energy and levels on r²SCAN+rVV10's orbitals, without self-consistency. It hasn't been checked against measurements. A search with twice the effort, from another seed, found a lower form, by over 0.02 J/m², in 3 of 34 films with an ending or moved ions that keep their phase. The largest gain was 0.09 J/m², or 8% of their mean surface energy. The records give the forms so found, but a film with no such start may have missed as much."], "members": [{"member": "1 × (HF taken up) on each face", "note": "A film that we count as having left this phase is 0.18 J/m² lower in r²SCAN+rVV10. Its faces have over 11 μC/cm² of uncancelled charge. Any faces with which it leaves its phase are passed over, so its faces needn't be those that it has at other thicknesses. The bare film that its change counts from is only metastable, 0.27 J/m² over one that has left the phase, in r²SCAN+rVV10.", "r²SCAN+rVV10": -3.1, "r²SCAN": -3.024, "PBEsol": -2.825, "LDA": -3.089, "one-shot HSE06": -2.901, "HSE06": -2.901}, {"member": "3 × (HF taken up) on each face", "note": "A film that we count as having left this phase is 0.33 J/m² lower in r²SCAN+rVV10. Its faces have over 11 μC/cm² of uncancelled charge. Any faces with which it leaves its phase are passed over, so its faces needn't be those that it has at other thicknesses. The bare film that its change counts from is only metastable, 0.27 J/m² over one that has left the phase, in r²SCAN+rVV10.", "r²SCAN+rVV10": -2.268, "r²SCAN": -2.157, "PBEsol": -1.99, "LDA": -2.313, "one-shot HSE06": -1.966}], "agreement": {"margin": 0.03, "all methods": {"on_each_member's_sign": {"agree": 2, "disagree": 0}, "on_each_pair's_order": {"agree": 1, "disagree": 0}}, "r²SCAN against r²SCAN+rVV10": {"on_each_member's_sign": {"agree": 2, "disagree": 0}, "on_each_pair's_order": {"agree": 1, "disagree": 0}, "mean_difference": 0.0935, "mean_absolute_difference_as_percent_of_the_mean_size": 3.5, "mean_absolute_difference_in_changes_between_members_as_percent_of_their_mean_size": 4.2}, "PBEsol against r²SCAN+rVV10": {"on_each_member's_sign": {"agree": 2, "disagree": 0}, "on_each_pair's_order": {"agree": 1, "disagree": 0}, "mean_difference": 0.276, "mean_absolute_difference_as_percent_of_the_mean_size": 10.3, "mean_absolute_difference_in_changes_between_members_as_percent_of_their_mean_size": 0.4}, "LDA against r²SCAN+rVV10": {"on_each_member's_sign": {"agree": 2, "disagree": 0}, "on_each_pair's_order": {"agree": 1, "disagree": 0}, "mean_difference": -0.017, "mean_absolute_difference_as_percent_of_the_mean_size": 1.0, "mean_absolute_difference_in_changes_between_members_as_percent_of_their_mean_size": 6.7}, "one-shot HSE06 against r²SCAN+rVV10": {"on_each_member's_sign": {"agree": 2, "disagree": 0}, "on_each_pair's_order": {"agree": 1, "disagree": 0}, "mean_difference": 0.251, "mean_absolute_difference_as_percent_of_the_mean_size": 9.3, "mean_absolute_difference_in_changes_between_members_as_percent_of_their_mean_size": 12.4}}}, {"quantity": "the film's energy over the compound's usual crystal, against free HCl at 0 K, in meV per cation", "methods_and_checks": ["Single points, in VASP unless another code is named, on r²SCAN+rVV10 structures that the learned potential PET-MAD searched, at 0 K with static nuclei. One-shot HSE06 is HSE06's energy and levels on r²SCAN+rVV10's orbitals, without self-consistency. It hasn't been checked against measurements. A search with twice the effort, from another seed, found a lower form, by over 0.02 J/m², in 3 of 34 films with an ending or moved ions that keep their phase. The largest gain was 0.09 J/m², or 8% of their mean surface energy. The records give the forms so found, but a film with no such start may have missed as much."], "members": [{"member": "1 × (HCl taken up) on each face", "note": "A film that we count as having left this phase is 0.17 J/m² lower in r²SCAN+rVV10. Its faces have over 11 μC/cm² of uncancelled charge. Any faces with which it leaves its phase are passed over, so its faces needn't be those that it has at other thicknesses. The bare film that its change counts from is only metastable, 0.27 J/m² over one that has left the phase, in r²SCAN+rVV10.", "r²SCAN+rVV10": 349.9, "r²SCAN": 308.5, "PBEsol": 291.3, "LDA": 311.8, "one-shot HSE06": 282.1}, {"member": "3 × (HCl taken up) on each face", "note": "A film that we count as having left this phase is 0.20 J/m² lower in r²SCAN+rVV10. Its faces have over 11 μC/cm² of uncancelled charge. Any faces with which it leaves its phase are passed over, so its faces needn't be those that it has at other thicknesses. It lies on another cut of the crystal than the one that breaks the fewest bonds, on which it ended higher or left its phase. Its cut leaves part of a rumpled layer on each face, so each of its layers here joins parts of two. Like films may lie on either cut, and a difference between them can be mainly due to that. The bare film that its change counts from lies on another cut of the crystal, so that change includes rearranging the film from one cut to the other. The bare film that its change counts from is only metastable, 0.27 J/m² over one that has left the phase, in r²SCAN+rVV10.", "r²SCAN+rVV10": 40.8, "r²SCAN": 51.6, "PBEsol": 39.9, "LDA": -34.2, "one-shot HSE06": 70.8}], "agreement": {"margin": 3.0, "all methods": {"on_each_member's_sign": {"agree": 1, "disagree": 1}, "on_each_pair's_order": {"agree": 1, "disagree": 0}}, "r²SCAN against r²SCAN+rVV10": {"on_each_member's_sign": {"agree": 2, "disagree": 0}, "on_each_pair's_order": {"agree": 1, "disagree": 0}, "mean_difference": -15.3, "mean_absolute_difference_as_percent_of_the_mean_size": 13.4, "mean_absolute_difference_in_changes_between_members_as_percent_of_their_mean_size": 16.9}, "PBEsol against r²SCAN+rVV10": {"on_each_member's_sign": {"agree": 2, "disagree": 0}, "on_each_pair's_order": {"agree": 1, "disagree": 0}, "mean_difference": -29.7, "mean_absolute_difference_as_percent_of_the_mean_size": 15.2, "mean_absolute_difference_in_changes_between_members_as_percent_of_their_mean_size": 18.7}, "LDA against r²SCAN+rVV10": {"on_each_member's_sign": {"agree": 1, "disagree": 1}, "on_each_pair's_order": {"agree": 1, "disagree": 0}, "mean_difference": -56.5, "mean_absolute_difference_as_percent_of_the_mean_size": 28.9, "mean_absolute_difference_in_changes_between_members_as_percent_of_their_mean_size": 11.9}, "one-shot HSE06 against r²SCAN+rVV10": {"on_each_member's_sign": {"agree": 2, "disagree": 0}, "on_each_pair's_order": {"agree": 1, "disagree": 0}, "mean_difference": -18.9, "mean_absolute_difference_as_percent_of_the_mean_size": 25.0, "mean_absolute_difference_in_changes_between_members_as_percent_of_their_mean_size": 31.6}}}, {"quantity": "the energy of the change from the bare film, against free HCl at 0 K, in eV for each (HCl taken up)", "methods_and_checks": ["Single points, in VASP unless another code is named, on r²SCAN+rVV10 structures that the learned potential PET-MAD searched, at 0 K with static nuclei. One-shot HSE06 is HSE06's energy and levels on r²SCAN+rVV10's orbitals, without self-consistency. It hasn't been checked against measurements. A search with twice the effort, from another seed, found a lower form, by over 0.02 J/m², in 3 of 34 films with an ending or moved ions that keep their phase. The largest gain was 0.09 J/m², or 8% of their mean surface energy. The records give the forms so found, but a film with no such start may have missed as much."], "members": [{"member": "1 × (HCl taken up) on each face", "note": "A film that we count as having left this phase is 0.17 J/m² lower in r²SCAN+rVV10. Its faces have over 11 μC/cm² of uncancelled charge. Any faces with which it leaves its phase are passed over, so its faces needn't be those that it has at other thicknesses. The bare film that its change counts from is only metastable, 0.27 J/m² over one that has left the phase, in r²SCAN+rVV10.", "r²SCAN+rVV10": -2.942, "r²SCAN": -2.792, "PBEsol": -2.625, "LDA": -2.906, "one-shot HSE06": -2.705}, {"member": "3 × (HCl taken up) on each face", "note": "A film that we count as having left this phase is 0.20 J/m² lower in r²SCAN+rVV10. Its faces have over 11 μC/cm² of uncancelled charge. Any faces with which it leaves its phase are passed over, so its faces needn't be those that it has at other thicknesses. It lies on another cut of the crystal than the one that breaks the fewest bonds, on which it ended higher or left its phase. Its cut leaves part of a rumpled layer on each face, so each of its layers here joins parts of two. Like films may lie on either cut, and a difference between them can be mainly due to that. The bare film that its change counts from lies on another cut of the crystal, so that change includes rearranging the film from one cut to the other. The bare film that its change counts from is only metastable, 0.27 J/m² over one that has left the phase, in r²SCAN+rVV10.", "r²SCAN+rVV10": -1.805, "r²SCAN": -1.616, "PBEsol": -1.545, "LDA": -1.891, "one-shot HSE06": -1.465}], "agreement": {"margin": 0.03, "all methods": {"on_each_member's_sign": {"agree": 2, "disagree": 0}, "on_each_pair's_order": {"agree": 1, "disagree": 0}}, "r²SCAN against r²SCAN+rVV10": {"on_each_member's_sign": {"agree": 2, "disagree": 0}, "on_each_pair's_order": {"agree": 1, "disagree": 0}, "mean_difference": 0.17, "mean_absolute_difference_as_percent_of_the_mean_size": 7.1, "mean_absolute_difference_in_changes_between_members_as_percent_of_their_mean_size": 3.4}, "PBEsol against r²SCAN+rVV10": {"on_each_member's_sign": {"agree": 2, "disagree": 0}, "on_each_pair's_order": {"agree": 1, "disagree": 0}, "mean_difference": 0.289, "mean_absolute_difference_as_percent_of_the_mean_size": 12.2, "mean_absolute_difference_in_changes_between_members_as_percent_of_their_mean_size": 5.0}, "LDA against r²SCAN+rVV10": {"on_each_member's_sign": {"agree": 2, "disagree": 0}, "on_each_pair's_order": {"agree": 1, "disagree": 0}, "mean_difference": -0.025, "mean_absolute_difference_as_percent_of_the_mean_size": 2.6, "mean_absolute_difference_in_changes_between_members_as_percent_of_their_mean_size": 10.7}, "one-shot HSE06 against r²SCAN+rVV10": {"on_each_member's_sign": {"agree": 2, "disagree": 0}, "on_each_pair's_order": {"agree": 1, "disagree": 0}, "mean_difference": 0.288, "mean_absolute_difference_as_percent_of_the_mean_size": 12.2, "mean_absolute_difference_in_changes_between_members_as_percent_of_their_mean_size": 9.1}}}, {"quantity": "the film's energy over the compound's usual crystal, against free NH3 at 0 K, in meV per cation", "methods_and_checks": ["Single points, in VASP unless another code is named, on r²SCAN+rVV10 structures that the learned potential PET-MAD searched, at 0 K with static nuclei. One-shot HSE06 is HSE06's energy and levels on r²SCAN+rVV10's orbitals, without self-consistency. r²SCAN+rVV10's adsorption energies of water, with no vibrations, against 10 heats measured on oxides' powders: 39% off on average (our mark is 25%), and 10 are too large in size; the changes between them are 59% off (mark 50%), and 26 of 33 go the right way. This missed our marks. r²SCAN+rVV10's adsorption energies of water and ammonia, with no vibrations, against 6 from thermal desorption off single faces of TiO2 and MgO: 24% off on average (our mark is 25%), and 5 are too large in size; the changes between them are 40% off (mark 50%), and 6 of 6 go the right way. This met our marks. r²SCAN+rVV10's surface energies with water, against 7 measured on powders: 62% off on average (our mark is 25%), and 0 are too large in size; the changes between them are 92% off (mark 50%), and 13 of 17 go the right way. This missed our marks. A search with twice the effort, from another seed, found a lower form, by over 0.02 J/m², in 3 of 34 films with an ending or moved ions that keep their phase. The largest gain was 0.09 J/m², or 8% of their mean surface energy. The records give the forms so found, but a film with no such start may have missed as much."], "members": [{"member": "1 × (NH3 taken up) on each face", "note": "A film that we count as having left this phase is 0.04 J/m² lower in r²SCAN+rVV10. Its faces have over 11 μC/cm² of uncancelled charge. The bare film that its change counts from is only metastable, 0.27 J/m² over one that has left the phase, in r²SCAN+rVV10.", "r²SCAN+rVV10": 480.9, "r²SCAN": 438.0, "PBEsol": 409.8, "LDA": 425.6, "one-shot HSE06": 410.7}, {"member": "3 × (NH3 taken up) on each face", "note": "A film that we count as having left this phase is 0.25 J/m² lower in r²SCAN+rVV10. Its faces have over 11 μC/cm² of uncancelled charge. Any faces with which it leaves its phase are passed over, so its faces needn't be those that it has at other thicknesses. The bare film that its change counts from is only metastable, 0.27 J/m² over one that has left the phase, in r²SCAN+rVV10. Some of its molecules are on no cation, and its levels depend on how those are turned, so they aren't compared.", "r²SCAN+rVV10": 261.5, "r²SCAN": 259.0, "PBEsol": 229.0, "LDA": 163.2, "one-shot HSE06": 272.5}], "agreement": {"margin": 3.0, "all methods": {"on_each_member's_sign": {"agree": 2, "disagree": 0}, "on_each_pair's_order": {"agree": 1, "disagree": 0}}, "r²SCAN against r²SCAN+rVV10": {"on_each_member's_sign": {"agree": 2, "disagree": 0}, "on_each_pair's_order": {"agree": 1, "disagree": 0}, "mean_difference": -22.7, "mean_absolute_difference_as_percent_of_the_mean_size": 6.1, "mean_absolute_difference_in_changes_between_members_as_percent_of_their_mean_size": 18.4}, "PBEsol against r²SCAN+rVV10": {"on_each_member's_sign": {"agree": 2, "disagree": 0}, "on_each_pair's_order": {"agree": 1, "disagree": 0}, "mean_difference": -51.8, "mean_absolute_difference_as_percent_of_the_mean_size": 14.0, "mean_absolute_difference_in_changes_between_members_as_percent_of_their_mean_size": 17.6}, "LDA against r²SCAN+rVV10": {"on_each_member's_sign": {"agree": 2, "disagree": 0}, "on_each_pair's_order": {"agree": 1, "disagree": 0}, "mean_difference": -76.8, "mean_absolute_difference_as_percent_of_the_mean_size": 20.7, "mean_absolute_difference_in_changes_between_members_as_percent_of_their_mean_size": 19.6}, "one-shot HSE06 against r²SCAN+rVV10": {"on_each_member's_sign": {"agree": 2, "disagree": 0}, "on_each_pair's_order": {"agree": 1, "disagree": 0}, "mean_difference": -29.6, "mean_absolute_difference_as_percent_of_the_mean_size": 10.9, "mean_absolute_difference_in_changes_between_members_as_percent_of_their_mean_size": 37.0}}}, {"quantity": "the energy of the change from the bare film, against free NH3 at 0 K, in eV for each (NH3 taken up)", "methods_and_checks": ["Single points, in VASP unless another code is named, on r²SCAN+rVV10 structures that the learned potential PET-MAD searched, at 0 K with static nuclei. One-shot HSE06 is HSE06's energy and levels on r²SCAN+rVV10's orbitals, without self-consistency. r²SCAN+rVV10's adsorption energies of water, with no vibrations, against 10 heats measured on oxides' powders: 39% off on average (our mark is 25%), and 10 are too large in size; the changes between them are 59% off (mark 50%), and 26 of 33 go the right way. This missed our marks. r²SCAN+rVV10's adsorption energies of water and ammonia, with no vibrations, against 6 from thermal desorption off single faces of TiO2 and MgO: 24% off on average (our mark is 25%), and 5 are too large in size; the changes between them are 40% off (mark 50%), and 6 of 6 go the right way. This met our marks. r²SCAN+rVV10's surface energies with water, against 7 measured on powders: 62% off on average (our mark is 25%), and 0 are too large in size; the changes between them are 92% off (mark 50%), and 13 of 17 go the right way. This missed our marks. A search with twice the effort, from another seed, found a lower form, by over 0.02 J/m², in 3 of 34 films with an ending or moved ions that keep their phase. The largest gain was 0.09 J/m², or 8% of their mean surface energy. The records give the forms so found, but a film with no such start may have missed as much."], "members": [{"member": "1 × (NH3 taken up) on each face", "note": "A film that we count as having left this phase is 0.04 J/m² lower in r²SCAN+rVV10. Its faces have over 11 μC/cm² of uncancelled charge. The bare film that its change counts from is only metastable, 0.27 J/m² over one that has left the phase, in r²SCAN+rVV10.", "r²SCAN+rVV10": -1.894, "r²SCAN": -1.756, "PBEsol": -1.676, "LDA": -1.995, "one-shot HSE06": -1.677}, {"member": "3 × (NH3 taken up) on each face", "note": "A film that we count as having left this phase is 0.25 J/m² lower in r²SCAN+rVV10. Its faces have over 11 μC/cm² of uncancelled charge. Any faces with which it leaves its phase are passed over, so its faces needn't be those that it has at other thicknesses. The bare film that its change counts from is only metastable, 0.27 J/m² over one that has left the phase, in r²SCAN+rVV10. Some of its molecules are on no cation, and its levels depend on how those are turned, so they aren't compared.", "r²SCAN+rVV10": -1.217, "r²SCAN": -1.063, "PBEsol": -1.041, "LDA": -1.365, "one-shot HSE06": -0.927}], "agreement": {"margin": 0.03, "all methods": {"on_each_member's_sign": {"agree": 2, "disagree": 0}, "on_each_pair's_order": {"agree": 1, "disagree": 0}}, "r²SCAN against r²SCAN+rVV10": {"on_each_member's_sign": {"agree": 2, "disagree": 0}, "on_each_pair's_order": {"agree": 1, "disagree": 0}, "mean_difference": 0.146, "mean_absolute_difference_as_percent_of_the_mean_size": 9.4, "mean_absolute_difference_in_changes_between_members_as_percent_of_their_mean_size": 2.4}, "PBEsol against r²SCAN+rVV10": {"on_each_member's_sign": {"agree": 2, "disagree": 0}, "on_each_pair's_order": {"agree": 1, "disagree": 0}, "mean_difference": 0.197, "mean_absolute_difference_as_percent_of_the_mean_size": 12.7, "mean_absolute_difference_in_changes_between_members_as_percent_of_their_mean_size": 6.2}, "LDA against r²SCAN+rVV10": {"on_each_member's_sign": {"agree": 2, "disagree": 0}, "on_each_pair's_order": {"agree": 1, "disagree": 0}, "mean_difference": -0.125, "mean_absolute_difference_as_percent_of_the_mean_size": 8.0, "mean_absolute_difference_in_changes_between_members_as_percent_of_their_mean_size": 6.9}, "one-shot HSE06 against r²SCAN+rVV10": {"on_each_member's_sign": {"agree": 2, "disagree": 0}, "on_each_pair's_order": {"agree": 1, "disagree": 0}, "mean_difference": 0.253, "mean_absolute_difference_as_percent_of_the_mean_size": 16.3, "mean_absolute_difference_in_changes_between_members_as_percent_of_their_mean_size": 10.8}}}, {"quantity": "the film's energy over the compound's usual crystal, against free HF and H2O at 0 K, in meV per cation", "methods_and_checks": ["Single points, in VASP unless another code is named, on r²SCAN+rVV10 structures that the learned potential PET-MAD searched, at 0 K with static nuclei. One-shot HSE06 is HSE06's energy and levels on r²SCAN+rVV10's orbitals, without self-consistency. It hasn't been checked against measurements. A search with twice the effort, from another seed, found a lower form, by over 0.02 J/m², in 3 of 34 films with an ending or moved ions that keep their phase. The largest gain was 0.09 J/m², or 8% of their mean surface energy. The records give the forms so found, but a film with no such start may have missed as much."], "members": [{"member": "1 × (O replaced by 2 F) on each face", "note": "A film that we count as having left this phase is 0.23 J/m² lower in r²SCAN+rVV10. Its faces have over 11 μC/cm² of uncancelled charge. Any faces with which it leaves its phase are passed over, so its faces needn't be those that it has at other thicknesses. The bare film that its change counts from is only metastable, 0.27 J/m² over one that has left the phase, in r²SCAN+rVV10.", "r²SCAN+rVV10": 290.3, "r²SCAN": 235.2, "PBEsol": 229.8, "LDA": 262.0, "one-shot HSE06": 214.8, "HSE06": 213.2}, {"member": "2 × (O replaced by 2 F) on each face", "note": "A film that we count as having left this phase is 0.24 J/m² lower in r²SCAN+rVV10. Its faces have over 11 μC/cm² of uncancelled charge. Any faces with which it leaves its phase are passed over, so its faces needn't be those that it has at other thicknesses. The bare film that its change counts from is only metastable, 0.27 J/m² over one that has left the phase, in r²SCAN+rVV10.", "r²SCAN+rVV10": 26.4, "r²SCAN": -19.2, "PBEsol": 9.6, "LDA": 9.3, "one-shot HSE06": -11.0}, {"member": "3 × (O replaced by 2 F) on each face", "note": "A film that we count as having left this phase is 0.01 J/m² lower in r²SCAN+rVV10. Its faces have over 11 μC/cm² of uncancelled charge. It lies on another cut of the crystal than the one that breaks the fewest bonds, on which it ended higher or left its phase. Its cut leaves part of a rumpled layer on each face, so each of its layers here joins parts of two. Like films may lie on either cut, and a difference between them can be mainly due to that. The bare film that its change counts from lies on another cut of the crystal, so that change includes rearranging the film from one cut to the other. The bare film that its change counts from is only metastable, 0.27 J/m² over one that has left the phase, in r²SCAN+rVV10.", "r²SCAN+rVV10": -205.0, "r²SCAN": -240.2, "PBEsol": -177.3, "LDA": -219.2, "one-shot HSE06": -189.7}], "agreement": {"margin": 3.0, "all methods": {"on_each_member's_sign": {"agree": 2, "disagree": 1}, "on_each_pair's_order": {"agree": 3, "disagree": 0}}, "r²SCAN against r²SCAN+rVV10": {"on_each_member's_sign": {"agree": 2, "disagree": 1}, "on_each_pair's_order": {"agree": 3, "disagree": 0}, "mean_difference": -45.3, "mean_absolute_difference_as_percent_of_the_mean_size": 26.0, "mean_absolute_difference_in_changes_between_members_as_percent_of_their_mean_size": 4.0}, "PBEsol against r²SCAN+rVV10": {"on_each_member's_sign": {"agree": 3, "disagree": 0}, "on_each_pair's_order": {"agree": 3, "disagree": 0}, "mean_difference": -16.5, "mean_absolute_difference_as_percent_of_the_mean_size": 20.1, "mean_absolute_difference_in_changes_between_members_as_percent_of_their_mean_size": 17.8}, "LDA against r²SCAN+rVV10": {"on_each_member's_sign": {"agree": 3, "disagree": 0}, "on_each_pair's_order": {"agree": 3, "disagree": 0}, "mean_difference": -19.9, "mean_absolute_difference_as_percent_of_the_mean_size": 11.4, "mean_absolute_difference_in_changes_between_members_as_percent_of_their_mean_size": 2.8}, "one-shot HSE06 against r²SCAN+rVV10": {"on_each_member's_sign": {"agree": 2, "disagree": 1}, "on_each_pair's_order": {"agree": 3, "disagree": 0}, "mean_difference": -32.5, "mean_absolute_difference_as_percent_of_the_mean_size": 24.6, "mean_absolute_difference_in_changes_between_members_as_percent_of_their_mean_size": 18.3}}}, {"quantity": "the energy of the change from the bare film, against free HF and H2O at 0 K, in eV for each (O replaced by 2 F)", "methods_and_checks": ["Single points, in VASP unless another code is named, on r²SCAN+rVV10 structures that the learned potential PET-MAD searched, at 0 K with static nuclei. One-shot HSE06 is HSE06's energy and levels on r²SCAN+rVV10's orbitals, without self-consistency. It hasn't been checked against measurements. A search with twice the effort, from another seed, found a lower form, by over 0.02 J/m², in 3 of 34 films with an ending or moved ions that keep their phase. The largest gain was 0.09 J/m², or 8% of their mean surface energy. The records give the forms so found, but a film with no such start may have missed as much."], "members": [{"member": "1 × (O replaced by 2 F) on each face", "note": "A film that we count as having left this phase is 0.23 J/m² lower in r²SCAN+rVV10. Its faces have over 11 μC/cm² of uncancelled charge. Any faces with which it leaves its phase are passed over, so its faces needn't be those that it has at other thicknesses. The bare film that its change counts from is only metastable, 0.27 J/m² over one that has left the phase, in r²SCAN+rVV10.", "r²SCAN+rVV10": -3.419, "r²SCAN": -3.379, "PBEsol": -3.116, "LDA": -3.304, "one-shot HSE06": -3.244, "HSE06": -3.243}, {"member": "2 × (O replaced by 2 F) on each face", "note": "A film that we count as having left this phase is 0.24 J/m² lower in r²SCAN+rVV10. Its faces have over 11 μC/cm² of uncancelled charge. Any faces with which it leaves its phase are passed over, so its faces needn't be those that it has at other thicknesses. The bare film that its change counts from is only metastable, 0.27 J/m² over one that has left the phase, in r²SCAN+rVV10.", "r²SCAN+rVV10": -2.765, "r²SCAN": -2.707, "PBEsol": -2.439, "LDA": -2.663, "one-shot HSE06": -2.525}, {"member": "3 × (O replaced by 2 F) on each face", "note": "A film that we count as having left this phase is 0.01 J/m² lower in r²SCAN+rVV10. Its faces have over 11 μC/cm² of uncancelled charge. It lies on another cut of the crystal than the one that breaks the fewest bonds, on which it ended higher or left its phase. Its cut leaves part of a rumpled layer on each face, so each of its layers here joins parts of two. Like films may lie on either cut, and a difference between them can be mainly due to that. The bare film that its change counts from lies on another cut of the crystal, so that change includes rearranging the film from one cut to the other. The bare film that its change counts from is only metastable, 0.27 J/m² over one that has left the phase, in r²SCAN+rVV10.", "r²SCAN+rVV10": -2.46, "r²SCAN": -2.394, "PBEsol": -2.124, "LDA": -2.385, "one-shot HSE06": -2.16}], "agreement": {"margin": 0.03, "all methods": {"on_each_member's_sign": {"agree": 3, "disagree": 0}, "on_each_pair's_order": {"agree": 3, "disagree": 0}}, "r²SCAN against r²SCAN+rVV10": {"on_each_member's_sign": {"agree": 3, "disagree": 0}, "on_each_pair's_order": {"agree": 3, "disagree": 0}, "mean_difference": 0.0547, "mean_absolute_difference_as_percent_of_the_mean_size": 1.9, "mean_absolute_difference_in_changes_between_members_as_percent_of_their_mean_size": 2.7}, "PBEsol against r²SCAN+rVV10": {"on_each_member's_sign": {"agree": 3, "disagree": 0}, "on_each_pair's_order": {"agree": 3, "disagree": 0}, "mean_difference": 0.322, "mean_absolute_difference_as_percent_of_the_mean_size": 11.2, "mean_absolute_difference_in_changes_between_members_as_percent_of_their_mean_size": 3.4}, "LDA against r²SCAN+rVV10": {"on_each_member's_sign": {"agree": 3, "disagree": 0}, "on_each_pair's_order": {"agree": 3, "disagree": 0}, "mean_difference": 0.0973, "mean_absolute_difference_as_percent_of_the_mean_size": 3.4, "mean_absolute_difference_in_changes_between_members_as_percent_of_their_mean_size": 4.2}, "one-shot HSE06 against r²SCAN+rVV10": {"on_each_member's_sign": {"agree": 3, "disagree": 0}, "on_each_pair's_order": {"agree": 3, "disagree": 0}, "mean_difference": 0.238, "mean_absolute_difference_as_percent_of_the_mean_size": 8.3, "mean_absolute_difference_in_changes_between_members_as_percent_of_their_mean_size": 13.0}}}, {"quantity": "the film's energy over the compound's usual crystal, against free NH3 and H2O at 0 K, in meV per cation", "methods_and_checks": ["Single points, in VASP unless another code is named, on r²SCAN+rVV10 structures that the learned potential PET-MAD searched, at 0 K with static nuclei. One-shot HSE06 is HSE06's energy and levels on r²SCAN+rVV10's orbitals, without self-consistency. It hasn't been checked against measurements. A search with twice the effort, from another seed, found a lower form, by over 0.02 J/m², in 3 of 34 films with an ending or moved ions that keep their phase. The largest gain was 0.09 J/m², or 8% of their mean surface energy. The records give the forms so found, but a film with no such start may have missed as much."], "members": [{"member": "1 × (O replaced by NH) on each face", "note": "A film that we count as having left this phase is 0.07 J/m² lower in r²SCAN+rVV10. Its faces have over 11 μC/cm² of uncancelled charge. The bare film that its change counts from is only metastable, 0.27 J/m² over one that has left the phase, in r²SCAN+rVV10.", "r²SCAN+rVV10": 835.9, "r²SCAN": 781.0, "PBEsol": 721.3, "LDA": 774.0, "one-shot HSE06": 729.9, "HSE06": 728.0}, {"member": "3 × (O replaced by NH) on each face", "note": "A film that we count as having left this phase is 0.18 J/m² lower in r²SCAN+rVV10. Its faces have over 11 μC/cm² of uncancelled charge. Any faces with which it leaves its phase are passed over, so its faces needn't be those that it has at other thicknesses. The bare film that its change counts from is only metastable, 0.27 J/m² over one that has left the phase, in r²SCAN+rVV10.", "r²SCAN+rVV10": 1064.8, "r²SCAN": 1009.1, "PBEsol": 930.7, "LDA": 1001.9, "one-shot HSE06": 929.5, "HSE06": 927.1}, {"member": "1 × (3 O replaced by 2 N) on each face", "note": "It has left its phase, as it was cut. The bare film that its change counts from is only metastable, 0.27 J/m² over one that has left the phase, in r²SCAN+rVV10.", "r²SCAN+rVV10": 1224.8, "r²SCAN": 1143.1, "PBEsol": 1052.7, "LDA": 1178.7, "one-shot HSE06": 1038.9, "HSE06": 1036.6}], "agreement": {"margin": 3.0, "all methods": {"on_each_member's_sign": {"agree": 3, "disagree": 0}, "on_each_pair's_order": {"agree": 3, "disagree": 0}}, "r²SCAN against r²SCAN+rVV10": {"on_each_member's_sign": {"agree": 3, "disagree": 0}, "on_each_pair's_order": {"agree": 3, "disagree": 0}, "mean_difference": -64.1, "mean_absolute_difference_as_percent_of_the_mean_size": 6.2, "mean_absolute_difference_in_changes_between_members_as_percent_of_their_mean_size": 6.9}, "PBEsol against r²SCAN+rVV10": {"on_each_member's_sign": {"agree": 3, "disagree": 0}, "on_each_pair's_order": {"agree": 3, "disagree": 0}, "mean_difference": -140.0, "mean_absolute_difference_as_percent_of_the_mean_size": 13.5, "mean_absolute_difference_in_changes_between_members_as_percent_of_their_mean_size": 14.8}, "LDA against r²SCAN+rVV10": {"on_each_member's_sign": {"agree": 3, "disagree": 0}, "on_each_pair's_order": {"agree": 3, "disagree": 0}, "mean_difference": -57.0, "mean_absolute_difference_as_percent_of_the_mean_size": 5.5, "mean_absolute_difference_in_changes_between_members_as_percent_of_their_mean_size": 4.3}, "one-shot HSE06 against r²SCAN+rVV10": {"on_each_member's_sign": {"agree": 3, "disagree": 0}, "on_each_pair's_order": {"agree": 3, "disagree": 0}, "mean_difference": -142.0, "mean_absolute_difference_as_percent_of_the_mean_size": 13.7, "mean_absolute_difference_in_changes_between_members_as_percent_of_their_mean_size": 20.5}, "HSE06 against r²SCAN+rVV10": {"on_each_member's_sign": {"agree": 3, "disagree": 0}, "on_each_pair's_order": {"agree": 3, "disagree": 0}, "mean_difference": -145.0, "mean_absolute_difference_as_percent_of_the_mean_size": 13.9, "mean_absolute_difference_in_changes_between_members_as_percent_of_their_mean_size": 20.6}}}, {"quantity": "the energy of the change from the bare film, against free NH3 and H2O at 0 K, in eV for each (O replaced by NH)", "methods_and_checks": ["Single points, in VASP unless another code is named, on r²SCAN+rVV10 structures that the learned potential PET-MAD searched, at 0 K with static nuclei. One-shot HSE06 is HSE06's energy and levels on r²SCAN+rVV10's orbitals, without self-consistency. It hasn't been checked against measurements. A search with twice the effort, from another seed, found a lower form, by over 0.02 J/m², in 3 of 34 films with an ending or moved ions that keep their phase. The largest gain was 0.09 J/m², or 8% of their mean surface energy. The records give the forms so found, but a film with no such start may have missed as much."], "members": [{"member": "1 × (O replaced by NH) on each face", "note": "A film that we count as having left this phase is 0.07 J/m² lower in r²SCAN+rVV10. Its faces have over 11 μC/cm² of uncancelled charge. The bare film that its change counts from is only metastable, 0.27 J/m² over one that has left the phase, in r²SCAN+rVV10.", "r²SCAN+rVV10": 0.945, "r²SCAN": 0.988, "PBEsol": 0.816, "LDA": 0.792, "one-shot HSE06": 0.878, "HSE06": 0.876}, {"member": "3 × (O replaced by NH) on each face", "note": "A film that we count as having left this phase is 0.18 J/m² lower in r²SCAN+rVV10. Its faces have over 11 μC/cm² of uncancelled charge. Any faces with which it leaves its phase are passed over, so its faces needn't be those that it has at other thicknesses. The bare film that its change counts from is only metastable, 0.27 J/m² over one that has left the phase, in r²SCAN+rVV10.", "r²SCAN+rVV10": 0.926, "r²SCAN": 0.938, "PBEsol": 0.83, "LDA": 0.872, "one-shot HSE06": 0.825, "HSE06": 0.823}], "agreement": {"margin": 0.03, "all methods": {"on_each_member's_sign": {"agree": 2, "disagree": 0}, "on_each_pair's_order": {"agree": 0, "disagree": 1}}, "r²SCAN against r²SCAN+rVV10": {"on_each_member's_sign": {"agree": 2, "disagree": 0}, "on_each_pair's_order": {"agree": 0, "disagree": 0, "too_close_to_tell": 1}, "mean_difference": 0.0275, "mean_absolute_difference_as_percent_of_the_mean_size": 2.9, "mean_absolute_difference_in_changes_between_members_as_percent_of_their_mean_size": null}, "PBEsol against r²SCAN+rVV10": {"on_each_member's_sign": {"agree": 2, "disagree": 0}, "on_each_pair's_order": {"agree": 0, "disagree": 0, "too_close_to_tell": 1}, "mean_difference": -0.113, "mean_absolute_difference_as_percent_of_the_mean_size": 12.0, "mean_absolute_difference_in_changes_between_members_as_percent_of_their_mean_size": null}, "LDA against r²SCAN+rVV10": {"on_each_member's_sign": {"agree": 2, "disagree": 0}, "on_each_pair's_order": {"agree": 0, "disagree": 0, "too_close_to_tell": 1}, "mean_difference": -0.103, "mean_absolute_difference_as_percent_of_the_mean_size": 11.1, "mean_absolute_difference_in_changes_between_members_as_percent_of_their_mean_size": null}, "one-shot HSE06 against r²SCAN+rVV10": {"on_each_member's_sign": {"agree": 2, "disagree": 0}, "on_each_pair's_order": {"agree": 0, "disagree": 0, "too_close_to_tell": 1}, "mean_difference": -0.084, "mean_absolute_difference_as_percent_of_the_mean_size": 9.0, "mean_absolute_difference_in_changes_between_members_as_percent_of_their_mean_size": null}, "HSE06 against r²SCAN+rVV10": {"on_each_member's_sign": {"agree": 2, "disagree": 0}, "on_each_pair's_order": {"agree": 0, "disagree": 0, "too_close_to_tell": 1}, "mean_difference": -0.086, "mean_absolute_difference_as_percent_of_the_mean_size": 9.2, "mean_absolute_difference_in_changes_between_members_as_percent_of_their_mean_size": null}}}, {"quantity": "the film's energy over the compound's usual crystal, against free O2 at 0 K, in meV per cation", "methods_and_checks": ["Single points, in VASP unless another code is named, on r²SCAN+rVV10 structures that the learned potential PET-MAD searched, at 0 K with static nuclei. One-shot HSE06 is HSE06's energy and levels on r²SCAN+rVV10's orbitals, without self-consistency. It hasn't been checked against measurements. A search with twice the effort, from another seed, found a lower form, by over 0.02 J/m², in 3 of 34 films with an ending or moved ions that keep their phase. The largest gain was 0.09 J/m², or 8% of their mean surface energy. The records give the forms so found, but a film with no such start may have missed as much."], "members": [{"member": "1 × (O added as a peroxide) on each face", "note": "A film that we count as having left this phase is 0.02 J/m² lower in r²SCAN+rVV10. Its faces have over 11 μC/cm² of uncancelled charge. The bare film that its change counts from is only metastable, 0.27 J/m² over one that has left the phase, in r²SCAN+rVV10.", "r²SCAN+rVV10": 664.4, "r²SCAN": 617.9, "PBEsol": 560.7, "LDA": 574.1, "one-shot HSE06": 595.0, "HSE06": 592.7}, {"member": "3 × (O added as a peroxide) on each face", "note": "Its faces have over 11 μC/cm² of uncancelled charge. The bare film that its change counts from is only metastable, 0.27 J/m² over one that has left the phase, in r²SCAN+rVV10.", "r²SCAN+rVV10": 786.8, "r²SCAN": 763.1, "PBEsol": 680.3, "LDA": 637.8, "one-shot HSE06": 782.1}], "agreement": {"margin": 3.0, "all methods": {"on_each_member's_sign": {"agree": 2, "disagree": 0}, "on_each_pair's_order": {"agree": 1, "disagree": 0}}, "r²SCAN against r²SCAN+rVV10": {"on_each_member's_sign": {"agree": 2, "disagree": 0}, "on_each_pair's_order": {"agree": 1, "disagree": 0}, "mean_difference": -35.1, "mean_absolute_difference_as_percent_of_the_mean_size": 4.8, "mean_absolute_difference_in_changes_between_members_as_percent_of_their_mean_size": 18.6}, "PBEsol against r²SCAN+rVV10": {"on_each_member's_sign": {"agree": 2, "disagree": 0}, "on_each_pair's_order": {"agree": 1, "disagree": 0}, "mean_difference": -105.0, "mean_absolute_difference_as_percent_of_the_mean_size": 14.5, "mean_absolute_difference_in_changes_between_members_as_percent_of_their_mean_size": 2.3}, "LDA against r²SCAN+rVV10": {"on_each_member's_sign": {"agree": 2, "disagree": 0}, "on_each_pair's_order": {"agree": 1, "disagree": 0}, "mean_difference": -120.0, "mean_absolute_difference_as_percent_of_the_mean_size": 16.5, "mean_absolute_difference_in_changes_between_members_as_percent_of_their_mean_size": 48.0}, "one-shot HSE06 against r²SCAN+rVV10": {"on_each_member's_sign": {"agree": 2, "disagree": 0}, "on_each_pair's_order": {"agree": 1, "disagree": 0}, "mean_difference": -37.0, "mean_absolute_difference_as_percent_of_the_mean_size": 5.1, "mean_absolute_difference_in_changes_between_members_as_percent_of_their_mean_size": 52.9}}}, {"quantity": "the energy of the change from the bare film, against free O2 at 0 K, in eV for each (O added as a peroxide)", "methods_and_checks": ["Single points, in VASP unless another code is named, on r²SCAN+rVV10 structures that the learned potential PET-MAD searched, at 0 K with static nuclei. One-shot HSE06 is HSE06's energy and levels on r²SCAN+rVV10's orbitals, without self-consistency. It hasn't been checked against measurements. A search with twice the effort, from another seed, found a lower form, by over 0.02 J/m², in 3 of 34 films with an ending or moved ions that keep their phase. The largest gain was 0.09 J/m², or 8% of their mean surface energy. The records give the forms so found, but a film with no such start may have missed as much."], "members": [{"member": "1 × (O added as a peroxide) on each face", "note": "A film that we count as having left this phase is 0.02 J/m² lower in r²SCAN+rVV10. Its faces have over 11 μC/cm² of uncancelled charge. The bare film that its change counts from is only metastable, 0.27 J/m² over one that has left the phase, in r²SCAN+rVV10.", "r²SCAN+rVV10": -0.426, "r²SCAN": -0.317, "PBEsol": -0.469, "LDA": -0.808, "one-shot HSE06": -0.202, "HSE06": -0.206}, {"member": "3 × (O added as a peroxide) on each face", "note": "Its faces have over 11 μC/cm² of uncancelled charge. The bare film that its change counts from is only metastable, 0.27 J/m² over one that has left the phase, in r²SCAN+rVV10.", "r²SCAN+rVV10": 0.184, "r²SCAN": 0.282, "PBEsol": 0.163, "LDA": -0.099, "one-shot HSE06": 0.432}], "agreement": {"margin": 0.03, "all methods": {"on_each_member's_sign": {"agree": 1, "disagree": 1}, "on_each_pair's_order": {"agree": 1, "disagree": 0}}, "r²SCAN against r²SCAN+rVV10": {"on_each_member's_sign": {"agree": 2, "disagree": 0}, "on_each_pair's_order": {"agree": 1, "disagree": 0}, "mean_difference": 0.103, "mean_absolute_difference_as_percent_of_the_mean_size": 33.9, "mean_absolute_difference_in_changes_between_members_as_percent_of_their_mean_size": 1.8}, "PBEsol against r²SCAN+rVV10": {"on_each_member's_sign": {"agree": 2, "disagree": 0}, "on_each_pair's_order": {"agree": 1, "disagree": 0}, "mean_difference": -0.032, "mean_absolute_difference_as_percent_of_the_mean_size": 10.5, "mean_absolute_difference_in_changes_between_members_as_percent_of_their_mean_size": 3.6}, "LDA against r²SCAN+rVV10": {"on_each_member's_sign": {"agree": 1, "disagree": 1}, "on_each_pair's_order": {"agree": 1, "disagree": 0}, "mean_difference": -0.333, "mean_absolute_difference_as_percent_of_the_mean_size": 109.0, "mean_absolute_difference_in_changes_between_members_as_percent_of_their_mean_size": 16.2}, "one-shot HSE06 against r²SCAN+rVV10": {"on_each_member's_sign": {"agree": 2, "disagree": 0}, "on_each_pair's_order": {"agree": 1, "disagree": 0}, "mean_difference": 0.236, "mean_absolute_difference_as_percent_of_the_mean_size": 77.4, "mean_absolute_difference_in_changes_between_members_as_percent_of_their_mean_size": 3.9}}}]}